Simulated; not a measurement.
{"formula": "NaAgPbF6", "space_group": "P4_2nm", "property": "Bader charges", "method": {"name": "r²SCAN, with Bader's analysis of the density", "program": "our DFT code", "known_error": "In our tests on over 100 crystals, our DFT code's and VASP's mean charges of an element differed by 0.01 e in the median, and by about 0.3 e at most, in perchlorates, where our DFT code's match a calculation with all the electrons."}, "notes": ["A Bader charge is not an oxidation state: in a salt it's usually smaller, and in an alloy it also counts how the atoms share the space.", "Our own script averages the atoms' charges, and gives any maximum of the density on a bond between two like atoms of a non-metal or metalloid to those atoms.", "The values leave out spin–orbit coupling.", "The remaining notes are on the crystal's structure and ground state.", "r²SCAN puts Cu's and Ag's filled d levels too high, so such a compound's gap is typically 1 to 2 eV too narrow, and can close."], "values": {"mean_charges_e": {"Na": 0.92, "Ag": 0.86, "Pb": 2.46, "F": -0.71}, "mean_basin_volumes_Å3": {"Na": 8.5, "Ag": 20.0, "Pb": 13.4, "F": 16.8}}, "structure": {"cell": {"a": 5.215, "c": 10.57}, "sites": [["Na", "2a", 0, 0, 0], ["Ag", "2a", 0, 0, 0.3304], ["Pb", "2a", 0, 0, 0.6643], ["F", "4c", 0.1836, 0.1836, 0.8156], ["F", "4c", 0.1945, 0.1945, 0.5208], ["F", "4c", 0.2171, 0.2171, 0.1584]], "relaxed_in": "r²SCAN", "starting_structure": "a calculated one from the Alexandria database"}, "ground_state": {"method": "r²SCAN", "program": "our DFT code", "energy_above_hull_meV_per_atom": 20, "magnetic_order": "none"}, "run_times": {"this_property": ["Our DFT code, r²SCAN single point with Bader charges (18 atoms, 128 k-points): 32 s on 4 vCPUs (Intel Xeon)."]}}